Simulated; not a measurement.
{"material": "amorphous As₄₉Te₃₀Se₂₁", "family": "selector and phase-change alloys", "design": {"base": "As", "second": "Te", "second_percent": 30, "third": "Se", "third_percent": 21, "fourth": null, "fourth_percent": 0}, "nominal_atomic_percent": {"As": 49.0, "Se": 21.0, "Te": 30.0}, "method": "One cell of this glass, which learned potentials quenched from the melt and DFT then relaxed. One cell's values scatter about the glass's. The melts were cooled under a load, which was chosen to bring six trial glasses near their measured densities. So fast a quench leaves more disorder than a real glass has, and the composition may really crystallise or unmix. VASP then calculated the cells in r²SCAN+rVV10 at one k-point, without spin. A cell counts as relaxed if no force is over 0.15 eV/Å. A learned potential proposes how the ions follow a strain or a field, and directions in which it slides are pinned. That can leave one cell's modulus a fifth too high. The moduli are Voigt's averages, an upper bound. Neighbours are counted within 0.4 Å of the sum of their covalent radii but not across four-membered rings, and their means are over the atoms. The mean bond length averages each kind of bond's median. The formation energy is from the elements' crystals and molecules, whose runs had their own cutoff and k-meshes, with no correction. The electrons' responses are plain r²SCAN's. The spectrum is of independent electrons on a finer mesh, with the empty bands raised by HSE06's shift. Tauc's line is fitted where α is 100,000 to 400,000 per cm. The index is at 1550 nm, from that spectrum alone. The index leaves out the defects' absorption, below the Tauc gap or under 0.25 eV in r²SCAN. A nearly gapless cell's index can be a fifth from the others'.", "check_against_measurements": {"summary": "Against measurements on chalcogenide films and glasses, this method's mean error, and its root-mean-square error in a change, were: density 3% low and 4% (32 cases, and 1 with no value); Young's modulus 14% low and 20% (32 cases); index 7% high and 11% (18 cases); dielectric constant κ 4% high and 24% (8 cases, and 2 with no value); Tauc gap 22% low and 29% (27 cases). Over amorphous materials of all sorts, they were 1% high and 2% for 50 bond lengths, and 1% high and 13% for 53 coordination numbers. Between like materials the Tauc gap did no better than predicting no change. There were too few cases to judge dielectric constant κ. No formation energy or thermal conductivity was compared.", "properties": {"density": {"bar": "met", "least_change_taken_as_resolved": "10%"}, "Young's modulus": {"bar": "missed, with an error in a change of 20%, against a bar of 13% and 44% for predicting no change", "least_change_taken_as_resolved": "22%"}, "refractive index": {"bar": "missed, with an error in a change of 11%, against a bar of 3.5% and 22% for predicting no change", "least_change_taken_as_resolved": "13%"}, "mean bond length": {"bar": "missed, with an error in a change of 2.7% among films, against a bar of 2% and 22% for predicting no change", "least_change_taken_as_resolved": "4%"}, "mean coordination number": {"bar": "missed, with an error in a change of 13% (15% among films), against a bar of 10% and 69% for predicting no change", "least_change_taken_as_resolved": "17%"}}, "failed": {"Tauc gap, between like materials": "an error in a change of 29%, against a bar of 9% and 24% for predicting no change"}}, "atoms_in_the_cell": {"As": 48, "Se": 21, "Te": 30}, "density_g_per_cm3": 4.831, "youngs_modulus_gpa": 17.294, "mean_coordination": 2.485, "mean_bond_length_angstrom": 2.54, "formation_energy_ev_per_atom": 0.058, "static_dielectric_constant": 12.924, "refractive_index": 3.307, "tauc_gap_ev": 1.149, "bulk_modulus_gpa": 13.056, "shear_modulus_gpa": 6.759, "electronic_dielectric_constant": 9.977, "hse06_gap_between_levels_at_gamma_ev": 1.307, "failures": [], "structure_from_the_learned_potential": {"cubic_cell_side_angstrom": 14.483, "positions_angstrom": {"As": [[9.833, 0.824, 12.618], [9.18, 9.473, 6.999], [5.466, 9.669, 13.038], [9.727, 14.48, 5.813], [3.0, 1.834, 10.549], [10.309, 3.726, 10.727], [1.358, 5.639, 6.272], [2.052, 9.986, 13.469], [0.832, 12.524, 4.796], [1.876, 3.809, 0.433], [4.285, 3.999, 4.714], [10.615, 1.536, 3.041], [9.738, 9.828, 3.201], [12.918, 11.196, 14.248], [13.198, 5.168, 2.012], [0.639, 8.877, 0.702], [1.461, 8.545, 11.546], [11.422, 9.976, 10.863], [3.439, 14.433, 2.529], [8.721, 3.059, 12.602], [12.125, 3.785, 7.596], [5.082, 9.184, 10.656], [6.845, 6.256, 12.058], [14.176, 6.413, 9.503], [7.03, 12.179, 4.959], [4.943, 6.737, 10.496], [7.516, 1.823, 0.83], [8.574, 4.03, 1.046], [4.741, 3.953, 8.232], [5.224, 2.607, 1.268], [8.292, 0.657, 2.932], [8.318, 7.672, 5.589], [4.387, 0.036, 13.492], [5.544, 4.711, 2.642], [7.748, 7.733, 0.884], [0.364, 7.593, 7.408], [11.605, 12.916, 3.052], [7.805, 10.088, 12.309], [10.788, 6.445, 13.046], [5.79, 7.427, 13.935], [3.344, 9.47, 2.903], [4.911, 1.541, 7.634], [11.637, 6.186, 7.093], [5.455, 10.535, 5.924], [9.264, 11.195, 5.24], [1.137, 0.866, 2.51], [10.399, 3.44, 4.628], [6.55, 2.292, 11.712]], "Se": [[11.022, 1.425, 10.591], [14.245, 4.122, 8.671], [1.308, 10.6, 2.27], [2.699, 7.101, 7.616], [3.33, 12.952, 0.52], [10.734, 2.901, 1.113], [3.165, 12.727, 4.179], [2.876, 9.796, 10.075], [10.278, 7.692, 4.216], [12.768, 3.469, 5.271], [1.767, 6.675, 4.105], [11.842, 6.915, 9.362], [7.836, 4.533, 3.35], [12.062, 10.538, 3.14], [8.938, 9.583, 14.36], [9.329, 2.287, 6.437], [5.675, 5.134, 6.359], [6.635, 8.73, 2.794], [1.655, 3.212, 2.77], [0.028, 5.373, 0.007], [11.943, 4.416, 12.386]], "Te": [[8.385, 8.0, 10.79], [7.66, 13.585, 7.114], [6.815, 9.743, 8.014], [0.005, 0.541, 5.172], [11.15, 6.622, 1.204], [1.037, 1.464, 14.014], [0.36, 11.879, 12.608], [8.086, 13.892, 11.242], [13.871, 7.279, 3.463], [5.076, 3.866, 13.404], [3.432, 13.798, 11.157], [11.034, 11.973, 12.573], [7.039, 3.701, 9.551], [12.839, 10.475, 6.974], [9.061, 5.75, 7.227], [13.49, 0.27, 7.94], [4.196, 12.168, 7.562], [0.6, 2.435, 11.437], [2.319, 1.252, 8.076], [13.209, 13.475, 1.05], [1.539, 11.408, 7.078], [13.65, 10.801, 9.667], [2.945, 7.625, 1.013], [5.418, 10.843, 1.872], [5.169, 1.56, 5.046], [6.658, 13.068, 13.439], [9.258, 12.985, 1.709], [2.784, 6.287, 11.917], [11.408, 13.072, 7.541], [12.638, 8.227, 12.428]]}}, "structure_relaxed_by_dft": {"cubic_cell_side_angstrom": 14.615, "positions_angstrom": {"As": [[10.017, 1.022, 12.989], [9.137, 9.341, 6.766], [5.522, 9.713, 13.011], [9.839, 14.471, 6.018], [3.228, 1.91, 10.654], [10.495, 3.809, 10.913], [1.063, 5.556, 6.41], [2.15, 10.026, 13.555], [0.922, 12.842, 4.729], [1.935, 3.869, 0.242], [4.328, 4.012, 4.746], [10.664, 1.432, 3.148], [9.646, 9.785, 3.007], [13.245, 11.328, 14.486], [13.43, 5.248, 1.873], [0.741, 8.936, 0.686], [1.465, 8.61, 11.64], [11.478, 10.266, 11.176], [3.745, 14.548, 2.531], [8.82, 3.219, 12.731], [12.006, 4.003, 7.694], [5.105, 9.196, 10.611], [6.791, 6.223, 12.036], [14.134, 6.55, 9.637], [7.042, 12.264, 4.993], [4.908, 6.753, 10.483], [7.68, 1.792, 0.807], [8.665, 4.035, 1.18], [4.883, 3.858, 8.318], [5.344, 2.498, 1.192], [8.343, 0.578, 2.927], [8.21, 7.54, 5.404], [4.696, 0.013, 13.635], [5.579, 4.645, 2.62], [7.711, 7.653, 0.693], [0.317, 7.616, 7.521], [11.59, 12.907, 3.078], [7.858, 10.055, 12.3], [10.907, 6.674, 13.188], [5.723, 7.435, 13.906], [3.417, 9.62, 2.93], [4.999, 1.452, 7.646], [11.647, 6.414, 7.178], [5.488, 10.59, 6.003], [9.24, 11.141, 5.064], [1.448, 0.989, 2.494], [10.324, 3.311, 4.758], [6.737, 2.28, 11.751]], "Se": [[11.393, 1.577, 11.032], [14.035, 4.214, 8.953], [1.395, 10.71, 2.221], [2.542, 6.807, 7.828], [3.5, 13.127, 0.514], [10.833, 2.967, 1.325], [3.28, 12.834, 4.126], [2.863, 9.781, 10.085], [10.224, 7.682, 4.096], [12.667, 3.566, 5.381], [1.703, 6.659, 4.331], [11.821, 7.163, 9.463], [7.823, 4.391, 3.462], [11.976, 10.529, 2.885], [8.913, 9.56, 14.392], [9.284, 2.093, 6.573], [5.791, 5.045, 6.405], [6.625, 8.62, 2.652], [1.874, 3.361, 2.637], [0.16, 5.542, 14.506], [12.049, 4.634, 12.601]], "Te": [[8.385, 7.948, 10.819], [7.867, 13.334, 7.28], [6.927, 9.793, 8.043], [0.394, 0.816, 5.001], [11.293, 6.667, 1.193], [0.943, 1.564, 14.054], [0.515, 11.957, 12.736], [8.399, 14.062, 11.579], [14.06, 7.323, 3.392], [5.116, 3.728, 13.45], [3.638, 14.027, 11.32], [11.235, 12.173, 13.014], [7.219, 3.698, 9.578], [12.108, 11.251, 7.474], [9.106, 5.767, 7.138], [13.703, 0.64, 7.935], [4.16, 12.291, 7.545], [0.787, 2.514, 11.484], [2.433, 1.223, 8.237], [13.45, 13.539, 1.314], [1.542, 11.663, 7.035], [13.594, 11.161, 9.861], [2.987, 7.653, 1.213], [5.573, 10.849, 1.84], [5.176, 1.547, 5.071], [6.86, 13.069, 13.63], [9.341, 13.086, 1.611], [2.844, 6.388, 12.082], [11.418, 13.873, 8.184], [12.76, 8.466, 12.613]]}}, "run_times": ["melt and quench on a learned NEP in LAMMPS, and an anneal on PET-MAD-S 1.6, 6 runs (99 to 101 atoms): 1,044 to 1,254 s each on 4 vCPUs (AMD EPYC).", "r²SCAN+rVV10 relaxation in VASP, 6 runs (99 to 101 atoms): 535 to 1,457 s each on 16 vCPUs (AMD EPYC, Intel Xeon).", "r²SCAN response to a field in VASP, 4 runs (99 to 101 atoms): 1,092 to 4,488 s each on 16 vCPUs (Intel Xeon).", "r²SCAN+rVV10 force constants in VASP, 3 runs (99 to 101 atoms): 426 to 686 s each on 16 vCPUs (AMD EPYC, Intel Xeon).", "r²SCAN+rVV10 elastic constants in VASP, 6 runs (99 to 101 atoms): 634 to 1,040 s each on 16 vCPUs (AMD EPYC, Intel Xeon).", "HSE06 levels in VASP, 4 runs (99 to 101 atoms): 149 to 290 s each on 16 vCPUs (AMD EPYC, Intel Xeon).", "r²SCAN optical spectrum in VASP, 4 runs (99 to 101 atoms): 434 to 657 s each on 16 vCPUs (AMD EPYC, Intel Xeon)."]}